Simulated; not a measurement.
{"material": "amorphous In₆₂Zn₂₀Sn₁₈ oxide", "family": "amorphous oxide semiconductors", "design": {"base": "In", "second": "Zn", "second_percent": 20, "third": "Sn", "third_percent": 18, "fourth": null, "fourth_percent": 0}, "nominal_atomic_percent": {"In": 24.9, "O": 59.84, "Sn": 7.23, "Zn": 8.03}, "method": "One cell of this glass, which learned potentials quenched from the melt and DFT then relaxed. One cell's values scatter about the glass's. Springs kept the hot anions from pairing. So fast a quench leaves more disorder than a real glass has, and the composition may really crystallise or unmix. VASP then calculated the cells in r²SCAN+rVV10 at one k-point, without spin. A cell counts as relaxed if no force is over 0.15 eV/Å. A learned potential proposes how the ions follow a strain or a field, and directions in which it slides are pinned. That can leave one cell's modulus a fifth too high. The moduli are Voigt's averages, an upper bound. Neighbours are counted within 1.32 times the cation's usual distance to its three nearest anions, and their means are over the cations. The mean bond length averages each kind of bond's median. The formation energy is from the elements' crystals and molecules, whose runs had their own cutoff and k-meshes, with no correction. The electrons' responses are plain r²SCAN's. ε∞ is from our DFT code, by perturbation theory on a 3×3×3 mesh, with the cells as VASP had relaxed them. The ions' part of κ is VASP's, with Born charges from a finite field at one k-point. The spectrum is VASP's, of independent electrons on a 3×3×3 mesh, with the empty bands raised by HSE06's shift. Tauc's line is fitted where α is 30,000 to 200,000 per cm, and no gap is given where it ends well below the cells' lowest transitions. The index is at 633 nm, from our DFT code's ε∞, with that spectrum's dispersion.", "check_against_measurements": {"summary": "Against measurements on dense films and bulk glasses of oxides and oxynitrides, this method's mean error, and its root-mean-square error in a change, were: density 1% low and 5% (45 cases); Young's modulus 18% low and 21% (29 cases); index 1% high and 3% (34 cases); dielectric constant κ 3% low and 37% (76 cases); Tauc gap 13% low and 23% (31 cases, and 1 with no value). Over amorphous materials of all sorts, they were 1% high and 2% for 50 bond lengths, and 1% high and 13% for 53 coordination numbers. No formation energy or thermal conductivity was compared. Those cases had ε∞ from VASP's finite field at one k-point, so the index and κ with our DFT code's ε∞ haven't been compared with measurements.", "properties": {"density": {"bar": "met", "least_change_taken_as_resolved": "12%"}, "Young's modulus": {"bar": "missed, with an error in a change of 21% (23% among films), against a bar of 11% and 64% for predicting no change", "least_change_taken_as_resolved": "26%"}, "refractive index": {"bar": "missed, with an error in a change of 4.1% among films, against a bar of 3.5% and 19% for predicting no change", "least_change_taken_as_resolved": "7%"}, "dielectric constant κ": {"bar": "missed, with an error in a change of 37% (45% among films), against a bar of 15% and 90% for predicting no change", "least_change_taken_as_resolved": "57%"}, "mean bond length": {"bar": "missed, with an error in a change of 2.7% among films, against a bar of 2% and 22% for predicting no change", "least_change_taken_as_resolved": "4%"}, "mean coordination number": {"bar": "missed, with an error in a change of 13% (15% among films), against a bar of 10% and 69% for predicting no change", "least_change_taken_as_resolved": "17%"}}}, "atoms_in_the_cell": {"In": 24, "O": 58, "Sn": 7, "Zn": 8}, "density_g_per_cm3": 6.655, "youngs_modulus_gpa": 101.952, "mean_coordination": 5.385, "mean_bond_length_angstrom": 2.115, "formation_energy_ev_per_atom": -1.745, "static_dielectric_constant": 14.699, "refractive_index": 2.203, "bulk_modulus_gpa": 114.115, "shear_modulus_gpa": 37.729, "electronic_dielectric_constant": 4.484, "hse06_gap_between_levels_at_gamma_ev": 2.095, "failures": [], "structure_from_the_learned_potential": {"cubic_cell_side_angstrom": 10.8, "positions_angstrom": {"In": [[8.157, 8.539, 6.707], [2.514, 6.676, 9.108], [2.38, 9.573, 0.672], [6.859, 2.946, 6.707], [9.987, 10.716, 1.518], [1.013, 1.383, 10.199], [2.275, 4.921, 1.293], [9.771, 0.911, 7.344], [7.963, 6.16, 9.05], [10.028, 2.206, 4.443], [10.005, 8.886, 9.481], [4.397, 1.441, 10.122], [2.39, 0.766, 5.173], [5.66, 6.034, 6.665], [5.362, 8.878, 9.071], [0.229, 7.032, 6.637], [1.795, 2.051, 2.471], [3.136, 8.337, 5.368], [1.446, 5.025, 4.344], [8.899, 2.946, 1.207], [0.041, 4.534, 9.55], [7.681, 0.053, 3.907], [8.405, 5.314, 4.234], [7.796, 8.477, 1.48]], "O": [[9.109, 9.504, 2.946], [9.057, 1.466, 2.7], [3.805, 3.132, 8.766], [6.632, 5.474, 10.492], [8.523, 9.982, 0.152], [9.202, 4.661, 8.363], [4.864, 3.192, 0.39], [4.058, 9.343, 7.391], [3.549, 8.686, 2.242], [4.306, 6.03, 8.347], [7.521, 3.987, 2.545], [0.773, 2.779, 8.8], [9.901, 8.443, 5.606], [4.733, 7.105, 5.078], [6.647, 7.589, 7.983], [1.1, 6.048, 10.569], [5.857, 0.145, 9.278], [1.807, 3.019, 0.638], [7.402, 6.733, 5.403], [1.185, 0.397, 1.271], [7.222, 2.005, 0.3], [2.622, 3.516, 5.576], [8.557, 10.076, 8.289], [3.202, 4.632, 3.129], [5.391, 1.675, 6.103], [6.106, 1.226, 3.147], [9.16, 0.469, 5.375], [0.302, 10.676, 8.645], [3.835, 5.767, 0.188], [2.709, 0.132, 9.69], [1.346, 8.2, 8.294], [8.667, 6.624, 2.433], [1.405, 5.176, 7.909], [1.62, 9.706, 5.955], [5.603, 4.399, 5.209], [9.784, 4.69, 0.568], [1.01, 6.195, 2.473], [8.956, 7.316, 10.691], [0.453, 3.434, 3.294], [0.101, 2.471, 6.386], [3.487, 1.614, 3.571], [6.789, 9.638, 5.538], [6.421, 4.531, 8.005], [9.464, 7.392, 8.055], [2.571, 1.172, 7.164], [6.151, 8.287, 0.161], [8.414, 3.46, 5.359], [1.919, 6.735, 5.479], [4.04, 10.115, 4.684], [10.311, 5.414, 5.313], [0.748, 0.622, 3.919], [5.734, 6.515, 2.458], [4.015, 0.285, 1.077], [3.565, 8.288, 10.219], [9.769, 1.473, 10.676], [6.328, 9.319, 2.859], [0.345, 8.704, 0.577], [8.111, 1.927, 8.121]], "Sn": [[2.18, 3.219, 7.465], [7.81, 0.694, 9.726], [2.146, 10.073, 7.913], [4.623, 7.43, 1.069], [4.687, 10.617, 2.846], [5.047, 4.56, 9.633], [10.392, 6.64, 1.177]], "Zn": [[9.81, 4.089, 6.691], [4.749, 5.499, 3.817], [6.101, 2.64, 1.809], [10.519, 9.867, 4.602], [5.269, 10.606, 6.315], [4.41, 2.888, 4.873], [7.194, 5.54, 1.483], [6.301, 8.023, 4.338]]}}, "structure_relaxed_by_dft": {"cubic_cell_side_angstrom": 10.792, "positions_angstrom": {"In": [[8.152, 8.522, 6.701], [2.504, 6.681, 9.103], [2.385, 9.564, 0.672], [6.847, 2.945, 6.693], [9.997, 10.697, 1.528], [1.015, 1.383, 10.188], [2.278, 4.915, 1.288], [9.769, 0.909, 7.342], [7.951, 6.152, 9.048], [10.028, 2.202, 4.436], [10.006, 8.869, 9.467], [4.393, 1.445, 10.12], [2.401, 0.774, 5.171], [5.65, 6.033, 6.665], [5.357, 8.877, 9.062], [0.235, 7.0, 6.639], [1.806, 2.056, 2.461], [3.133, 8.332, 5.337], [1.439, 5.022, 4.33], [8.894, 2.941, 1.212], [0.032, 4.532, 9.544], [7.686, 0.045, 3.916], [8.391, 5.304, 4.233], [7.792, 8.479, 1.481]], "O": [[9.114, 9.483, 2.959], [9.054, 1.454, 2.697], [3.78, 3.138, 8.763], [6.599, 5.505, 10.488], [8.512, 9.991, 0.168], [9.169, 4.63, 8.374], [4.843, 3.201, 0.396], [4.05, 9.333, 7.386], [3.538, 8.666, 2.253], [4.288, 6.024, 8.334], [7.516, 3.984, 2.55], [0.762, 2.78, 8.789], [9.909, 8.424, 5.617], [4.73, 7.096, 5.072], [6.635, 7.581, 7.98], [1.095, 6.047, 10.564], [5.854, 0.15, 9.274], [1.819, 3.015, 0.617], [7.396, 6.722, 5.405], [1.199, 0.398, 1.272], [7.205, 2.039, 0.27], [2.61, 3.511, 5.557], [8.551, 10.054, 8.291], [3.207, 4.602, 3.124], [5.369, 1.674, 6.1], [6.12, 1.231, 3.148], [9.162, 0.464, 5.378], [0.306, 10.674, 8.647], [3.831, 5.769, 0.19], [2.715, 0.131, 9.685], [1.33, 8.207, 8.3], [8.663, 6.621, 2.44], [1.386, 5.188, 7.887], [1.621, 9.706, 5.949], [5.608, 4.395, 5.213], [9.765, 4.695, 0.572], [1.014, 6.191, 2.477], [8.945, 7.317, 10.686], [0.444, 3.435, 3.262], [0.11, 2.463, 6.373], [3.498, 1.612, 3.553], [6.786, 9.629, 5.538], [6.408, 4.519, 8.012], [9.458, 7.36, 8.051], [2.568, 1.174, 7.165], [6.144, 8.305, 0.166], [8.408, 3.445, 5.347], [1.918, 6.731, 5.455], [4.037, 10.109, 4.677], [10.3, 5.394, 5.307], [0.759, 0.627, 3.911], [5.746, 6.526, 2.465], [4.035, 0.266, 1.068], [3.563, 8.285, 10.21], [9.765, 1.483, 10.671], [6.332, 9.322, 2.855], [0.344, 8.703, 0.587], [8.093, 1.908, 8.096]], "Sn": [[2.164, 3.219, 7.448], [7.807, 0.695, 9.721], [2.146, 10.068, 7.907], [4.624, 7.427, 1.069], [4.697, 10.621, 2.848], [5.03, 4.563, 9.628], [10.383, 6.64, 1.184]], "Zn": [[9.791, 4.079, 6.695], [4.749, 5.492, 3.809], [6.09, 2.645, 1.814], [10.53, 9.851, 4.61], [5.271, 10.598, 6.322], [4.407, 2.898, 4.85], [7.199, 5.534, 1.476], [6.296, 8.002, 4.316]]}}, "run_times": ["r²SCAN response to a field in our DFT code, 4 runs (97 to 102 atoms): 30 to 36 s each on one H100."]}